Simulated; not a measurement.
{"formula": "RbPaS3", "space_group": "Pm-3m", "property": "point defect", "of": {"defect": "Ba on Rb's site"}, "method": {"name": "HSE06 supercell at one k-point, with the atoms held where r²SCAN+rVV10 left them after a search in PBEsol, and corrected for its size", "program": "VASP 6.6.1, with our DFT code for the band gap and the permittivities, and pydefect 0.10.1 for the correction"}, "notes": ["Charges from +1 to −1 were calculated, in a supercell of 50 atoms whose images lie 11.7 Å apart. There, at one mean-value k-point, away from Γ, VASP relaxed ten defect structures with PBEsol, and then, with r²SCAN+rVV10, the best at each charge that the defect held. A relaxation stops, often at its first step in the second functional, once it is predicted to gain under 4 meV more in the first or 8 meV in the second, and that gain is counted. One that runs out of steps may have up to 50 meV left. The size correction (after Kumagai and Oba) uses a static permittivity of 26.", "Only the nearest neighbours are listed, so longer bonds may be left out.", "The remaining notes are on the crystal's structure and ground state.", "Few compounds of Pa have been made, so a missing competing phase is likelier than usual.", "The gap in r²SCAN+rVV10 is typically 20 to 30% too narrow, by our tests.", "With spin–orbit coupling a gap in r²SCAN+rVV10 is usually too narrow, so it needn't be nearer the real one than the gap without."], "caution": "Some of these results are doubtful; see the notes after them.", "structure": {"cell": {"a": 5.238}, "sites": [["Rb", "1a", 0, 0, 0], ["Pa", "1b", 0.5, 0.5, 0.5], ["S", "3c", 0, 0.5, 0.5]], "relaxed_in": "r²SCAN+rVV10", "starting_structure": "a calculated one from the Open Quantum Materials Database"}, "values": {"host_band_gap_eV": 2.12, "stable_charges": null, "transition_levels": [{"charges": "+1/0", "above_valence_band_eV": null, "below_conduction_band_eV": null}]}, "ground_state": {"method": "r²SCAN+rVV10", "program": "our DFT code", "energy_above_hull_meV_per_atom": 0, "magnetic_order": "none"}, "notes_on_the_results": {"notes": ["VASP then ran HSE06 on two of the defect's structures and on the perfect cell, with the atoms held. Those are the states that were stable in r²SCAN or might become so, and the hybrid hasn't tested any other charge. The valence-band top is the perfect cell's highest level, moved by r²SCAN's step from its k-point to the true top, and the gap of 2.1 eV is HSE06's by our DFT code. These values leave out spin–orbit coupling, which narrows the ground state's gap by 0.28 eV.", "The study in r²SCAN has these doubts. An electron traps itself beside it by 0.34 eV, and in the perfect crystal by 0.21 eV, so the defect hardly binds it, and the energy and levels at a charge of 0 aren't counted. The hybrid ran only on its structures, so a level beside a charge of 0 isn't settled here either.", "As the Fermi level rises through the gap, the defect's charge seems to go from +1 to 0. (+1/0) isn't settled, and came out 1.61 eV above the valence-band top and 0.51 eV below the conduction-band bottom. No negative state was found to be stable in the gap (but no starting structure put a second electron into the first one's distortion).", "Counting from the valence-band top, the study from r²SCAN+rVV10's energies, in the same gap, has (+1/0) at 1.78 eV. That study's energy at a charge of 0 isn't plain r²SCAN's, whose self-interaction tends to spread a carrier. The trapped electron's energy is taken from its orbital, as calculated in the same structure without that carrier. Not all of that study's levels are settled.", "At a charge of +1, it has 12 S at 3.60 to 3.66 Å, where Rb had 12 S at 3.70 Å. At a charge of 0, with one unpaired electron and 90% of the atoms' spin on one Pa, it has 12 S at 3.47 to 3.80 Å, where Rb had 12 S at 3.70 Å.", "With self-interaction taken out, the study in r²SCAN traps an electron 0.34 eV from the conduction-band bottom, at a charge of 0. Methods can differ by half an eV or more on such a carrier, even on one structure.", "Much of the conduction-band bottom lies on Pa, whose 5f levels r²SCAN+rVV10 misplaces, so the defect's levels are less sure than usual. At a charge of −1 the extra electrons spread widely from each of the search's usual starting structures that settled in PBEsol, whose conduction band lies too low. A DX centre isn't ruled out."], "on_the_method": {"known_error": "Twenty donors' levels were 0.13 eV from measured ones on average, but the eight deeper than 0.1 eV were 0.3 off and the worst 1.2."}}, "run_times": {"this_property": ["Our DFT code, r²SCAN single point, 2 runs (5 atoms): 4 s (54 k-points) and 6 s (256 k-points) on 4 vCPUs (AMD EPYC).", "Our DFT code, r²SCAN single point with band energies, 3 runs (5 atoms): from 4 s (54 k-points, bands at 9 k-points) to 6 s (128 k-points, bands at 4 k-points) on 4 vCPUs, summing to 16 s.", "Our DFT code, HSE06 single point (5 atoms, 54 k-points): 8 s on 16 vCPUs (Intel Xeon).", "Our DFT code, r²SCAN DFPT Γ-point phonons, permittivity and Born charges with their ground state (5 atoms, 5×5×5 k-mesh, 6×6×6 k-mesh for the field's response in a reduced basis, 10×10×10 k-mesh for the sum of the electric susceptibility): 2.3 min on 4 vCPUs (Intel Xeon).", "pydefect, finite-size charge corrections, 16 runs: 1 to 3 s each on 4 vCPUs (AMD EPYC), summing to 35 s.", "Its runs, timed or not, include those on the perfect crystal, and the semilocal search for the defect's structures."]}}